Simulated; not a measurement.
{"title": "On GaF₃(01-12) at its sixfold site, one Ga atom takes 3 HCOO in exchange for the surface's halide", "sort": "ligand exchange", "process": "A model of a step in thermal atomic layer etching. Materials and reagents are varied systematically, so this pair needn't be a known or workable etch.", "surface": "GaF₃(01-12) at its sixfold site. The reacting atom is one of the top Ga atoms, chosen for its bonds to F. It starts with 6 F as neighbours, of which 1 F is terminal.", "notation": "Each energy is that of its equation's right side less the left, so it's negative where energy is released. What isn't in square brackets is a gas.", "series": [{"series": "On fluorides and fluorinated surfaces, a metal atom takes 3 HCOO in exchange for the surface's halide", "what_changes": "the surface", "here": "GaF₃(01-12) at its sixfold site"}, {"series": "On surfaces of GaF₃, a metal atom takes 3 HCOO in exchange for the surface's halide", "what_changes": "the face or the site", "here": "GaF₃(01-12) at its sixfold site"}, {"series": "On GaF₃(01-12) at its sixfold site, one Ga atom takes 3 of an anionic ligand in exchange for the surface's halide", "what_changes": "the ligand", "here": "HCOO"}, {"series": "On GaF₃(01-12) at its sixfold site, one Ga atom takes one HCOO after another", "what_changes": "their number", "here": 3}, {"series": "On fluorides and fluorinated surfaces, a metal atom takes as many HCOO as its valence", "what_changes": "the surface", "here": "GaF₃(01-12) at its sixfold site"}], "method": {"slab": "The slab was cut from the crystal, at r²SCAN+rVV10's lattice, as a stoichiometric and nonpolar one whose ending the learned potential PET-MAD chose. Both its sides were relaxed in r²SCAN+rVV10 before its lowest atoms were held. For this record DFT relaxed all but the 56 held atoms of the slab's 192 (Ga₄₈F₁₄₄), in a periodic cell of 14.21 by 14.21 Å at 86° (2.01 nm²) that is 30 Å high.", "dft": "Plane-wave PAW DFT in our DFT code, with a cutoff of 570 eV (around which the plane waves fade out), the Γ point alone, Gaussian smearing of 0.02 eV and a dipole correction. Each gas is one molecule in a box, at the same cutoff. Structures were converged on r²SCAN+rVV10's own forces, to 0.03 eV/Å unless a doubt says otherwise, by our optimiser, in which a learned potential only chooses the next point. Each energy is then a single point with a search for lower electronic states, magnetic ones included. The values in HSE06-D3(BJ), rev-vdW-DF2, RPBE and ωB97M-V are such single points on r²SCAN+rVV10's structures, and not those methods' own minima or saddles. RPBE has no dispersion term, so can put a state that dispersion binds, as it does a large adsorbed molecule, far too high.", "search": "Each changed surface was searched with the potential PET-MAD-S 1.6, learned from r²SCAN without spin, with D3(BJ) added, in 432 to 816 relaxations from random starts, short hot dynamics, ligands placed anew and hops of anions. Only forms in which every ligand is whole and bonded to the reacting atom, and no other metal atom has moved by over 1.6 Å, were counted. Those counts include a deeper search, from new starts and with more moves of anions, for the surface with 2 HCOO on its Ga atom and 2 F fewer, the surface with 3 HCOO on its Ga atom and 3 F fewer and the surface without its Ga atom and 3 F. The vacancy was also searched without the limit on moves. Molecules' shapes and spins were searched with the learned potential OrbMol-v2. DFT relaxed the lowest one or few of each, and its own lowest is given. A lower form may exist.", "crystal": "The bulk crystal is GaF₃ in the space group R-3c, relaxed in r²SCAN+rVV10, with a 5×5×5 mesh of k-points."}, "known_errors": ["This sort missed our check against the temperatures at which chlorosilanes and TiCl₄ begin to etch fluoride powders, which tests only an order. Over 17 cases, the energy of an atom's whole removal from one flat face in r²SCAN+rVV10 put 28 of 38 like pairs (74%) in the measured order, where the mark was 75% and chance gives 50%. Those cases rest on seven slabs, and no other ligand or sort of surface was tested.", "A search with twice the effort and another seed led DFT to a form of one of the changed surfaces over 0.1 eV lower in 11 of 46 repeated cases (by up to 1.33 eV). Those repeats were made without any deeper search. On halides, slabs with 1.5 to 2.1 times the atoms changed 12 cases' energies by 0.076 eV on average (2.1% of their mean size), and by at most 0.22. VASP, on the same structures and where it found the same total moments, changed 26 cases' energies by 0.035 eV on average (1.3% of their mean size), and by at most 0.18. A finer k-mesh changed 24 cases' energies by 0.007 eV on average (0.2% of their mean size), and by at most 0.08.", "With two or more ligands on the atom, one search alone can miss a far lower form. ", "Molecules and crystals passed our check of the changes between like cases, against measured or tabulated enthalpies, which include the vibrations that these energies lack. r²SCAN+rVV10's mean errors, with their shares of the enthalpies' mean size, were 0.17 eV (5%) for 19 sublimations of halides, 0.10 eV (9%) for 13 gaseous dimers and adducts, 0.31 eV (33%) for 9 gas reactions that each exchange two to four F for Cl (half of it from InF₃ alone) and 0.33 eV (35%) for 4 reactions that form gaseous acetylacetonates. In the first two groups its values mostly lie above the enthalpies. On r²SCAN+rVV10's structures the four shares were 4, 8, 50 and 52% in HSE06-D3(BJ); 11, 10, 39 and 46% in rev-vdW-DF2; 43, 42, 41 and 53% in RPBE; 4, 5, 35 and 24% in ωB97M-V.", "Energies are electronic ones, extrapolated to no smearing, with no zero-point, thermal or entropy terms and no spin–orbit coupling. They hold for this slab and coverage, and the slab's size wasn't varied for this case.", "These are differences between minima. No barrier was calculated, nor any decomposition of the ligands, and each gas is the one written molecule, though some would condense or form larger ones."], "values": [{"quantity": "energy to take up the last ligand from its acid", "definition": "[the surface with 2 HCOO on its Ga atom and 2 F fewer] + HCOOH → [the surface with 3 HCOO on its Ga atom and 3 F fewer] + HF", "eV": {"r²SCAN+rVV10": -0.02, "HSE06-D3(BJ)": 0.1, "rev-vdW-DF2": 0.09, "RPBE": 0.7, "ωB97M-V": -0.01}, "agreement": "The 4 methods with dispersion lie on both sides of zero, and span 0.12 eV."}, {"quantity": "energy for the atom to leave with its ligands", "definition": "[the surface with 3 HCOO on its Ga atom and 3 F fewer] → [the surface without its Ga atom and 3 F] + Ga(HCOO)₃", "eV": {"r²SCAN+rVV10": 5.55, "HSE06-D3(BJ)": 4.8, "rev-vdW-DF2": 4.29, "RPBE": 1.45, "ωB97M-V": 5.35}, "agreement": "The 4 methods with dispersion agree on the sign, and span 1.26 eV, or 23% of r²SCAN+rVV10's value. RPBE, without dispersion, has the same sign as r²SCAN+rVV10."}, {"quantity": "energy for the atom to leave as its plain halide", "definition": "[the starting surface] → [the surface without its Ga atom and 3 F] + GaF₃", "eV": {"r²SCAN+rVV10": 4.67, "HSE06-D3(BJ)": 4.11, "rev-vdW-DF2": 3.62, "RPBE": 2.06, "ωB97M-V": 4.39}, "agreement": "The 4 methods with dispersion agree on the sign, and span 1.05 eV, or 22% of r²SCAN+rVV10's value. RPBE, without dispersion, has the same sign as r²SCAN+rVV10."}, {"quantity": "energy of the whole removal from this site", "definition": "[the starting surface] + 3 HCOOH → [the surface without its Ga atom and 3 F] + Ga(HCOO)₃ + 3 HF", "eV": {"r²SCAN+rVV10": 3.94, "HSE06-D3(BJ)": 3.52, "rev-vdW-DF2": 3.1, "RPBE": 1.96, "ωB97M-V": 3.74}, "agreement": "The 4 methods with dispersion agree on the sign, and span 0.84 eV, or 21% of r²SCAN+rVV10's value. RPBE, without dispersion, has the same sign as r²SCAN+rVV10."}, {"quantity": "energy of the vacancy's healing", "definition": "[the surface without its Ga atom and 3 F] → [the surface without its Ga atom and 3 F, with its other metal atoms free to change sites]", "eV": {"r²SCAN+rVV10": -0.97, "HSE06-D3(BJ)": -0.92, "rev-vdW-DF2": -0.96, "RPBE": -1.15, "ωB97M-V": -0.94}, "agreement": "The 4 methods with dispersion agree on the sign, and span 0.05 eV, or 5% of r²SCAN+rVV10's value. RPBE, without dispersion, has the same sign as r²SCAN+rVV10."}, {"quantity": "energy of the whole removal from the bulk crystal", "definition": "[one Ga atom's share of the bulk crystal] + 3 HCOOH → Ga(HCOO)₃ + 3 HF", "eV": {"r²SCAN+rVV10": 2.2, "HSE06-D3(BJ)": 1.94, "rev-vdW-DF2": 1.69, "RPBE": 1.04, "ωB97M-V": 2.1}, "agreement": "The 4 methods with dispersion agree on the sign, and span 0.51 eV, or 23% of r²SCAN+rVV10's value. RPBE, without dispersion, has the same sign as r²SCAN+rVV10."}], "notes": ["In the search for the surface with 2 HCOO on its Ga atom and 2 F fewer, the learned potential met a form 0.65 eV below its own lowest, in which a ligand was no longer bonded to the reacting atom, and which DFT didn't calculate. That form was passed over, so the state may be metastable.", "In the search for the surface with 3 HCOO on its Ga atom and 3 F fewer, the learned potential met a form 1.01 eV below its own lowest, in which a ligand was no longer bonded to the reacting atom, and which DFT didn't calculate. That form was passed over, so the state may be metastable.", "The energies of leaving and removal are to the vacancy at the atom's own site. Adding the energy of healing gives them once its neighbours have moved."], "states": {"about": "All of these are r²SCAN+rVV10's, unless a key names another method. An atom's number is its place in the cell, and a bonded neighbour is any atom within about 1.3 times the sum of the covalent radii. A slab's gap and edges are those of the whole thin slab at its k-points, surface states and underside included, so they aren't the material's own. Where a molecule has no bound empty level, its LUMO is a state of its box. The dipole is the whole cell's, and is positive where its positive end is on top. Numbers differ from state to state. Positions are those of the reacting atom, its ligands and their bonded neighbours, or of the atoms around a vacancy, with the vacuum along +z.", "each": [{"state": "the starting surface", "formula": "Ga₄₈F₁₄₄", "bonded_neighbours_Å": {"Ga46": "F182 1.74, F141 1.92, F149 1.94, F171 1.94, F168 1.96, F128 1.96"}, "bonds_that_tie_it_to_the_surface_Å": {"Ga46": [1.92, 1.94, 1.94, 1.96, 1.96]}, "bader_charges_e": {"Ga46": 2.22}, "gap_eV": {"r²SCAN+rVV10": 4.49, "HSE06-D3(BJ)": 6.03}, "band_edges_from_the_vacuum_eV": {"r²SCAN+rVV10": {"highest_filled": -10.25, "lowest_empty": -5.76}, "HSE06-D3(BJ)": {"highest_filled": -11.43, "lowest_empty": -5.4}}, "dipole_e_Å": 0.0, "positions_Å": "Ga46 4.77 7.76 15.10; F128 5.06 7.21 13.24; F141 6.63 7.32 15.37; F149 4.32 5.91 15.44; F168 5.35 9.52 14.47; F171 2.97 8.10 14.45; F182 4.41 8.32 16.70"}, {"state": "the surface with 2 HCOO on its Ga atom and 2 F fewer", "formula": "Ga₄₈C₂H₂O₄F₁₄₂", "other_starts_relaxed_by_dft_lie_higher_by_eV": [0.22, 0.29], "bonded_neighbours_Å": {"Ga46": "F167 1.86, F170 1.91, F128 1.93, F141 1.94, O191 1.91, O197 1.95"}, "bonds_that_tie_it_to_the_surface_Å": {"Ga46": [1.86, 1.91, 1.93, 1.94]}, "ligands'_bonds_to_metal_atoms_Å": ["HCOO: O191–Ga46 1.91, O193–Ga42 1.93", "HCOO: O195–Ga34 1.98, O197–Ga34 2.17, O197–Ga46 1.95"], "rise_from_its_starting_place_Å": -0.06, "bader_charges_e": {"Ga46": 2.19, "O191": -1.26, "O193": -1.23, "O195": -1.17, "O197": -1.25, "sum over the ligands": -1.22}, "gap_eV": {"r²SCAN+rVV10": 4.51, "HSE06-D3(BJ)": 5.99}, "dipole_e_Å": 0.95}, {"state": "the surface with 3 HCOO on its Ga atom and 3 F fewer", "formula": "Ga₄₈C₃H₃O₆F₁₄₁", "other_starts_relaxed_by_dft_lie_higher_by_eV": [0.06, 0.15, 0.34], "bonded_neighbours_Å": {"Ga46": "F166 1.87, F169 1.90, F128 1.93, O194 1.93, O198 1.97, O190 1.99"}, "bonds_that_tie_it_to_the_surface_Å": {"Ga46": [1.87, 1.9, 1.93]}, "ligands'_bonds_to_metal_atoms_Å": ["HCOO: O190–Ga31 2.06, O190–Ga46 1.99, O192–Ga31 2.00", "HCOO: O194–Ga46 1.93, O196–Ga42 1.94", "HCOO: O198–Ga34 2.19, O198–Ga46 1.97, O200–Ga34 1.99"], "rise_from_its_starting_place_Å": -0.01, "bader_charges_e": {"Ga46": 2.18, "O190": -1.27, "O192": -1.18, "O194": -1.26, "O196": -1.23, "O198": -1.26, "O200": -1.17, "sum over the ligands": -1.89}, "gap_eV": {"r²SCAN+rVV10": 4.52, "HSE06-D3(BJ)": 6.07}, "band_edges_from_the_vacuum_eV": {"r²SCAN+rVV10": {"highest_filled": -9.15, "lowest_empty": -4.63}, "HSE06-D3(BJ)": {"highest_filled": -10.31, "lowest_empty": -4.24}}, "dipole_e_Å": 1.22, "positions_Å": "Ga31 8.47 7.81 14.74; Ga34 4.54 4.06 14.78; Ga42 5.04 11.26 14.86; Ga46 4.78 7.85 15.08; F128 5.01 7.15 13.30; F166 5.36 9.45 14.32; F169 2.96 8.15 14.62; O190 6.64 7.35 15.58; C191 7.27 7.22 16.71; O192 8.49 7.41 16.71; H193 6.72 6.98 17.62; O194 4.58 8.61 16.84; C195 5.00 9.72 17.31; O196 5.41 10.72 16.69; H197 4.99 9.80 18.40; O198 4.25 6.05 15.66; C199 4.52 5.45 16.78; O200 4.79 4.25 16.75; H201 4.47 6.01 17.72"}, {"state": "HCOOH", "formula": "CH₂O₂", "bonded_neighbours_Å": {"H1": "O2 0.97"}, "bader_charges_e": {"H1": 0.59, "O4": -1.21}}, {"state": "HF", "formula": "HF", "bonded_neighbours_Å": {"H1": "F2 0.92"}, "bader_charges_e": {"H1": 0.72, "F2": -0.72}}, {"state": "the surface without its Ga atom and 3 F", "formula": "Ga₄₇F₁₄₁", "other_starts_relaxed_by_dft_lie_higher_by_eV": [0.04, 0.28, 0.29, 0.38], "bonded_neighbours_Å": {"F178": "Ga34 1.86, Ga44 2.02", "F165": "Ga42 1.74", "F140": "Ga31 1.74", "F127": "Ga25 1.88, Ga34 1.93", "Ga34": "F147 1.80, F148 1.85, F178 1.86, F127 1.93, F170 1.94", "Ga44": "F168 1.84, F95 1.85, F171 1.87, F169 1.95, F178 2.02, F179 2.05", "Ga35": "F177 1.73, F162 1.84, F142 1.87, F149 1.89, F143 1.94"}, "gap_eV": {"r²SCAN+rVV10": 4.25, "HSE06-D3(BJ)": 5.78}, "dipole_e_Å": 0.52, "positions_Å": "Ga34 4.30 5.63 14.39; Ga35 4.36 0.48 15.04; Ga44 1.24 7.34 14.86; F127 5.02 6.93 13.16; F140 6.70 7.30 15.70; F165 5.46 9.54 14.65; F178 3.23 7.01 15.01"}, {"state": "Ga(HCOO)₃", "formula": "GaC₃H₃O₆", "bonded_neighbours_Å": {"Ga1": "O8 2.01, O6 2.01, O12 2.01, O10 2.01, O4 2.01, O2 2.01, C7 2.33, C11 2.33, C3 2.33"}, "bader_charges_e": {"Ga1": 1.97, "O2": -1.22, "O4": -1.22, "O6": -1.22, "O8": -1.22, "O10": -1.22, "O12": -1.22}, "homo_lumo_gap_eV": {"r²SCAN+rVV10": 6.27, "HSE06-D3(BJ)": 7.65}, "positions_Å": "Ga1 7.76 9.07 8.92; O2 6.65 8.70 10.56; C3 6.98 9.84 10.98; O4 7.74 10.56 10.27; H5 6.62 10.21 11.95; O6 7.95 7.19 8.23; C7 9.07 7.14 8.82; O8 9.47 8.15 9.47; H9 9.68 6.24 8.78; O10 8.43 10.08 7.32; C11 7.23 10.22 6.97; O12 6.31 9.73 7.69; H13 6.98 10.76 6.05"}, {"state": "GaF₃", "formula": "GaF₃", "bonded_neighbours_Å": {"Ga1": "F4 1.72, F2 1.72, F3 1.72"}, "bader_charges_e": {"Ga1": 2.07, "F4": -0.69}}, {"state": "the surface without its Ga atom and 3 F, with its other metal atoms free to change sites", "formula": "Ga₄₇F₁₄₁", "other_starts_relaxed_by_dft_lie_higher_by_eV": [0.09, 0.1, 0.11, 0.23], "bonded_neighbours_Å": {"F168": "Ga31 1.72", "Ga31": "F168 1.72, F139 1.84, F138 1.90, F165 1.91, F127 2.01", "F165": "Ga42 1.85, Ga31 1.91", "F127": "Ga25 1.86, Ga31 2.01", "Ga34": "F140 1.72, F149 1.84, F147 1.87, F146 1.92, F171 1.93", "Ga36": "F177 1.76, F146 1.85, F89 1.87, F101 1.88, F104 1.91", "Ga44": "F95 1.85, F170 1.86, F169 1.89, F172 1.95, F97 1.98, F96 1.99", "Ga15": "F174 1.71, F179 1.89, F137 1.90, F99 1.91, F95 1.92"}, "gap_eV": {"r²SCAN+rVV10": 4.44, "HSE06-D3(BJ)": 5.98}, "dipole_e_Å": 0.3}]}, "run_times": ["r²SCAN+rVV10 relaxation in our DFT code, with the learned potential PET-MAD choosing the steps, 18 runs (188 to 201 atoms): 59 to 620 s each on 16 vCPUs (AMD EPYC, Intel Xeon).", "r²SCAN+rVV10 single point in our DFT code, with a search for lower electronic states, 18 runs (188 to 201 atoms): 106 to 394 s each on 16 vCPUs (AMD EPYC, Intel Xeon, Intel Xeon 6975P-C).", "search for low forms with the learned potential PET-MAD and D3(BJ), 10 runs (188 to 201 atoms): 1,948 to 7,523 s each on 16 vCPUs (AMD EPYC, Intel Xeon).", "rev-vdW-DF2 single point in our DFT code, with a search for lower electronic states, 5 runs (188 to 201 atoms): 71 to 170 s each on 16 vCPUs (AMD EPYC, Intel Xeon).", "RPBE single point in our DFT code, with a search for lower electronic states, 5 runs (188 to 201 atoms): 50 to 232 s each on 16 vCPUs (AMD EPYC, Intel Xeon).", "HSE06-D3(BJ) single point in our DFT code, with a search for lower electronic states (192 atoms): 21 s on one H200.", "ωB97M-V single point in our DFT code, with a search for lower electronic states (192 atoms): 58 s on one H200.", "HSE06-D3(BJ) single point in our DFT code, with a search for lower electronic states, 2 runs (198 to 201 atoms): 26 s each on one H100.", "ωB97M-V single point in our DFT code, with a search for lower electronic states, 4 runs (188 to 201 atoms): 56 to 96 s each on one H100.", "search for a molecule's low forms with the learned potential OrbMol-v2, 4 runs (2 to 13 atoms): 11 to 34 s each on 8 vCPUs (AMD EPYC).", "r²SCAN+rVV10 relaxation of a molecule in our DFT code, with the learned potential OrbMol-v2 choosing the steps, 4 runs (2 to 13 atoms): 12 to 56 s each on 16 vCPUs (AMD EPYC).", "r²SCAN+rVV10 single point of a molecule in our DFT code, with a search for lower electronic states, 3 runs (2 to 5 atoms): 29 to 40 s each on 8 vCPUs (AMD EPYC).", "rev-vdW-DF2 single point of a molecule in our DFT code, with a search for lower electronic states, 3 runs (2 to 5 atoms): 18 to 21 s each on 8 vCPUs (AMD EPYC).", "RPBE single point of a molecule in our DFT code, with a search for lower electronic states, 3 runs (2 to 5 atoms): 9 to 13 s each on 8 vCPUs (AMD EPYC).", "HSE06-D3(BJ) single point of a molecule in our DFT code, with a search for lower electronic states, 3 runs (2 to 5 atoms): 19 to 28 s each on 8 vCPUs (AMD EPYC).", "ωB97M-V single point of a molecule in our DFT code, with a search for lower electronic states, 3 runs (2 to 5 atoms): 61 to 72 s each on 8 vCPUs (AMD EPYC).", "HSE06-D3(BJ) single point in our DFT code, with a search for lower electronic states, 2 runs (188 atoms): 686 to 738 s each on 16 vCPUs (AMD EPYC, Intel Xeon).", "a run of our DFT code that needed more memory, 2 runs (188 atoms): 745 to 1,726 s each on 16 vCPUs (Intel Xeon).", "r²SCAN+rVV10 single point of a molecule in our DFT code, with a search for lower electronic states (13 atoms): 42 s on 16 vCPUs (AMD EPYC).", "rev-vdW-DF2 single point of a molecule in our DFT code, with a search for lower electronic states (13 atoms): 32 s on 16 vCPUs (AMD EPYC).", "RPBE single point of a molecule in our DFT code, with a search for lower electronic states (13 atoms): 22 s on 16 vCPUs (AMD EPYC).", "HSE06-D3(BJ) single point of a molecule in our DFT code, with a search for lower electronic states (13 atoms): 11 s on one H100.", "ωB97M-V single point of a molecule in our DFT code, with a search for lower electronic states (13 atoms): 21 s on one H100.", "r²SCAN+rVV10 single point of the bulk crystal in our DFT code, with a search for lower electronic states (8 atoms): 5 s on 16 vCPUs (AMD EPYC).", "rev-vdW-DF2 single point of the bulk crystal in our DFT code, with a search for lower electronic states (8 atoms): 5 s on 16 vCPUs (AMD EPYC).", "RPBE single point of the bulk crystal in our DFT code, with a search for lower electronic states (8 atoms): 4 s on 16 vCPUs (AMD EPYC).", "HSE06-D3(BJ) single point of the bulk crystal in our DFT code, with a search for lower electronic states (8 atoms): 56 s on 16 vCPUs (AMD EPYC).", "ωB97M-V single point of the bulk crystal in our DFT code, with a search for lower electronic states (8 atoms): 18 s on one H200."]}